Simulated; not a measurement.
{"formula": "Ba4Co2Se4I5", "space_group": "I4/m", "property": "electric field gradients and quadrupole couplings", "method": {"name": "r²SCAN+rVV10", "program": "dft", "known_error": "In our tests on 74 crystals, none a known magnet or with a U, 83 quadrupole couplings lay typically 10% from the measured ones, but small ones can be far off, and in four salts with nearly degenerate d orbitals Fe's Mössbauer splittings were mostly 1.6 to 3 times too large."}, "notes": ["The gradients are for atoms at rest. Vzz is the tensor's principal value of largest size. A coupling is the size of eQVzz/h, for the isotope's tabulated quadrupole moment Q (Stone, IAEA, INDC(NDS)-0833, 2021). A site's number counts its element's sites in the structure's order.", "Spin–orbit coupling is left out, which can move the gradients at and beside I. In our tests it moved some heavy elements' by next to nothing, and Bi's in Bi₂Se₃ by over half.", "The remaining notes are on the crystal's structure and ground state.", "Without a U, the gap in r²SCAN+rVV10 of a compound with moments on an open d shell can be several times too narrow.", "r²SCAN+rVV10 can choose the wrong magnetic order, or give one to a crystal that really has none.", "r²SCAN puts the magnetic metals Cr, Fe and Co too low in energy beside many of their compounds, so this crystal's energy above the hull may be too high."], "caution": "Some of these results are doubtful; see the notes after them.", "structure": {"cell": {"a": 13.979, "c": 5.18}, "sites": [["Ba", "8h", 0.0619, 0.2446, 0], ["Co", "4d", 0, 0.5, 0.25], ["Se", "8h", 0.1037, 0.592, 0], ["I", "2a", 0, 0, 0], ["I", "8h", 0.2988, 0.3687, 0]], "relaxed_in": "r²SCAN+rVV10", "starting_structure": "a calculated one, made by putting other elements into a structure from the Materials Project or the Crystallography Open Database and relaxing it with the learned potential PET-OMat"}, "values": {"sites": {"Ba": {"Vzz_1e21_V_per_m2": -4.28, "asymmetry": 0.8, "isotope": "137Ba", "quadrupole_coupling_size_MHz": 24.4, "highest_NQR_line_MHz": 13.5}, "Co": {"Vzz_1e21_V_per_m2": 9.96, "asymmetry": 0.0, "isotope": "59Co", "quadrupole_coupling_size_MHz": 101, "highest_NQR_line_MHz": 21.7}, "Se": {"Vzz_1e21_V_per_m2": -16.1, "asymmetry": 0.75}, "I1": {"Vzz_1e21_V_per_m2": -19.7, "asymmetry": 0.0, "Vzz_axis": "along c", "isotope": "127I", "quadrupole_coupling_size_MHz": 329, "highest_NQR_line_MHz": 98.6}, "I2": {"Vzz_1e21_V_per_m2": -6.9, "asymmetry": 0.59, "Vzz_axis": "at right angles to c (towards a neighbouring Ba)", "isotope": "127I", "quadrupole_coupling_size_MHz": 115, "highest_NQR_line_MHz": 32.5}}}, "ground_state": {"method": "r²SCAN+rVV10", "program": "dft", "energy_above_hull_meV_per_atom": 10, "magnetic_order": "ferrimagnetic"}, "notes_on_the_results": {"notes": ["By Löwdin's projections, I1's p orbital along the axis of Vzz holds 1.89 electrons, and the two across it 1.74 each on average; I2's p orbital along the axis of Vzz holds 1.82 electrons, and the two across it 1.78 each on average. These counts move charge from anions to cations, so they compare only between sites with like neighbours, and to about 0.03 electron. In our tests an imbalance of under 0.2 electron followed the gradient poorly.", "The gradients are those of the magnetic state, whose order, uneven filling of the orbitals or slight distortion can give a site a gradient or an asymmetry that the structure's symmetry forbids. Where it makes a site's atoms differ, the largest is given. Vzz runs from +1.19 to +9.96 at Co. An NQR line leaves out the hyperfine field of that order, which would split it.", "Where the asymmetry is near 1, Vzz's sign and axis say little.", "The remaining notes are on the crystal's structure and ground state.", "In its magnetic order, a distortion shifts atoms by up to 0.02 Å, which is averaged out in the structure that is given."]}, "run_times": {"this_property": ["r²SCAN+rVV10 single point with electric field gradients (15 atoms, 81 k-points, spin-polarised): 2.3 min on 16 vCPUs (Intel Xeon).", "r²SCAN+rVV10 single point (15 atoms, 81 k-points, spin-polarised): 62 s on 16 vCPUs (AMD EPYC).", "Together these used 53 vCPU-minutes."]}}